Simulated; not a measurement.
{"formula": "In4Sb2S9", "space_group": "P-3c1", "property": "lattice thermal conductivity", "of": {"temperature_K": 600}, "method": {"name": "the phonons' Boltzmann equation with three-phonon, four-phonon and isotope scattering, and wave-like tunnelling between branches, on forces from r²SCAN", "program": "The DFT code, phono3py 4.13 and FourPhonon 1.3, with our own scripts for the force constants", "known_error": "In our tests near 300 K, some in PBEsol, crystals that were too anharmonic for this method or had imaginary modes came out at 0.3 to 4 times the measured value."}, "notes": ["The crystal is taken as perfectly ordered, and any mixing of its elements on one kind of site, as in a solid solution, would usually lower the conductivity, and greatly if their masses differ widely.", "An element's sites are numbered in the order in which the structure lists them.", "Wavevectors q are in the reciprocal axes of the conventional cell.", "The values leave out spin–orbit coupling."], "caution": "Some of these results are doubtful; see the notes after them.", "structure": {"cell": {"a": 6.696, "c": 18.136}, "sites": [["In", "4d", "1/3", "2/3", 0.0211], ["In", "4d", "1/3", "2/3", 0.3164], ["Sb", "4c", 0, 0, 0.1485], ["S", "6f", 0.3167, 0, 0.25], ["S", "12g", 0.035, 0.3739, 0.919]], "relaxed_in": "r²SCAN", "starting_structure": "a calculated one from the Alexandria database"}, "values": {"conductivity_W_per_m_K": null}, "ground_state": {"method": "r²SCAN", "program": "dft", "energy_above_hull_meV_per_atom": 82, "magnetic_order": "none"}, "notes_on_the_results": {"notes": ["The conductivity isn't settled, since at 600 K the calculated widths of its phonons are on average 16.5% of their frequencies, counting none as over 100%, and we trust this perturbation theory only up to 8%. The fitted force constants give no imaginary phonon.", "The solution itself came to 0.82 W/(m K), as a mean over directions. That and the figures below may be far off, and count as no values. In our tests, crystals that were too anharmonic mostly came out at 0.4 to 0.9 times their measured conductivities, but CuI at 4 times. The force constants were fitted to the forces in 48 randomly displaced supercells, with Born charges found by perturbation theory with r²SCAN.", "By direction, the solution came to 0.78 W/(m K) in the plane of a and b, and 0.89 along c.", "The heat capacity is 1.74 MJ/(m³ K). In displacements as large as classical thermal motion's, the cubic forces are 28% of the harmonic ones. The strongest bonds set that figure, which says little of a loosely held atom. Over all the modes, most of which carry little heat, the phonons' widths are on average 16.5% of their frequencies. Four-phonon collisions make 21% of the scattering of those that carry the heat.", "Half of the heat is carried by phonons below 33 cm⁻¹, and nine tenths below 129, in a spectrum that reaches 314. Half is carried by free paths of over 5.6 nm, in modes that hold 0.48% of the heat capacity. Half is carried by phonons that are faster than 2.0 km/s, and half by those that live longer than 2.1 ps. These medians follow whichever modes still carry the heat, so more scattering can raise them.", "By frequency, in steps of 20 cm⁻¹ from zero, the shares of the heat are 18, 38, 12, 9, 8, 4, 3, 2 and 1%, with 5% above 180. By branch, counted from the lowest at each wavevector, the first 6 carry 17, 22, 3, 5, 10 and 3%, and the other 84 together 39%.", "These are the 8 modes with the largest shares of the heat on this mesh of 147 wavevectors, each with its number of equivalent wavevectors, its frequency, speed and lifetime, and their joint share: branch 5 at q = (0, 0, 1/3), ×2, 29 cm⁻¹, 4.7 km/s, 9.2 ps, 9.4%; branch 1 at q = (1/7, 0, 0), ×6, 18 cm⁻¹, 2.1 km/s, 10.0 ps, 7.5%; branch 2 at q = (0, 1/7, 1/3), ×6, 24 cm⁻¹, 2.1 km/s, 12 ps, 7.5%; branch 2 at q = (1/7, 0, 0), ×6, 18 cm⁻¹, 2.0 km/s, 6.6 ps, 4.6%; branch 2 at q = (1/7, 0, 1/3), ×6, 23 cm⁻¹, 2.0 km/s, 7.4 ps, 4.3%; branch 6 at q = (1/7, 0, 0), ×6, 41 cm⁻¹, 2.9 km/s, 2.0 ps, 2.9%; branch 1 at q = (0, 1/7, 1/3), ×6, 22 cm⁻¹, 1.8 km/s, 6.1 ps, 2.9%; branch 1 at q = (0, 0, 1/3), ×2, 14 cm⁻¹, 2.2 km/s, 12 ps, 2.7%. The modes nearest Γ also stand for the longer waves that the mesh misses, so their shares, and those of the lowest frequencies, depend on the mesh. The four-phonon rates are sampled at random, so the lifetime and share of a mode that is scattered mostly that way can be far off.", "It would be 9% higher without four-phonon scattering, the same with one isotope of each element, and the same by relaxation times. Tunnelling between modes gives 67% of it, or 0.55 W/(m K), which is left out of the shares of the heat above. Our own correction for the longest sound waves, which phono3py's mesh samples poorly, gives 6% of the conductivity. In grains of 100 nm, whose walls scatter every phonon, it is 0.79 W/(m K), or 96% as much. That includes 0.55 W/(m K) of tunnelling, which was calculated again with the walls' scattering added to the modes' widths. Of the heat in those grains, tunnelling aside, half is carried below 40 cm⁻¹ and nine tenths below 135, and the lowest three branches carry 40%. With tunnelling, the conductivity within such a grain is 0.76 W/(m K) along a, 0.76 along b and 0.84 along c. Tunnelling isn't calculated again for the mean values without four-phonon scattering and with one isotope of each element, but is held at 0.55 W/(m K).", "By the fitted force constants, the lowest optical mode at Γ is 35 cm⁻¹, moving the atoms mostly perpendicular to c, with 40% of its kinetic energy on In (35% on In1), 39% on Sb and 21% on S (21% on S2); and the lowest mode of the waves that double the cell, at A, is 21 cm⁻¹, moving the atoms mostly perpendicular to c, with 47% of its kinetic energy on In (24% on In2 and 23% on In1), 27% on S (18% on S2) and 26% on Sb. Under 40 cm⁻¹ the fit can be off by tens of cm⁻¹, and can hide a weak instability. A mode can be low because its atoms are heavy, so these shares needn't show which atom is held most loosely.", "At 600 K its phonons are strongly damped. Heat then also shifts their frequencies, which is left out, and can change the value by a third or more.", "A separate calculation of its harmonic spectrum, by frozen waves, found no imaginary mode at its own wavevectors.", "The remaining notes are on the crystal's structure and ground state.", "Without spin–orbit coupling, a narrow gap in r²SCAN of a compound of Sb, Te, Hg or Tl can be too wide as well as too narrow."]}, "run_times": {"this_property": ["Drawing of randomly displaced supercells: 2 s on 4 vCPUs (Intel Xeon).", "r²SCAN single point, 52 runs: from 11 s (90 atoms, 3 k-points) to 87 s (150 atoms, 2×2×2 k-mesh) on 16 vCPUs (AMD EPYC), summing to 24 min.", "r²SCAN DFPT permittivity and Born charges with their ground state (30 atoms, 50 k-points, further k-points of its own for the field's response): 1.9 min on 16 vCPUs (AMD EPYC).", "phono3py and FourPhonon, phonon Boltzmann transport with three-phonon scattering and randomly sampled four-phonon processes, after a fit of force constants to given forces (30 atoms, 147 three-phonon q-points): 3.5 min on 16 vCPUs (Intel Xeon).", "Together these used 7.8 vCPU-hours."]}}